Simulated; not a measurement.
{"material": "amorphous SiO₂/largely crystalline HfO₂ with an oxide layer of 75% Sc and 25% Sm", "family": "dipole layers between amorphous silica and largely crystalline hafnia", "design": {"dopant": "Sm", "codopant": "Sc", "share": 75}, "added_cations_1e14_per_cm2": {"Sc": 5.44, "Sm": 1.81}, "method": "Learned potentials made this structure. NEP89 quenched the two films, and PET-MAD relaxed them, and then, with every mass set to 25 u, melted the middle of the stack at 5000 K, held it at 3200 K for 4.5 ps, cooled it to 1400 K in 9 ps and then to 100 K, and relaxed it. r²SCAN in our DFT code at 500 eV (PAW, Γ point, dipole correction) then relaxed it for up to 12 steps, towards 0.12 eV/Å. Atoms tagged 0 stayed where the potentials put them, and those tagged 2 moved as one body. The undoped stacks' and crystalline oxides' values were calculated beforehand in our DFT code, with the same PAW files. A threshold shift is the vacuum step of a blank, which is the same stack with a layer of HfO₂, less this stack's. The learned potential is poor for open 4f shells, so it melted Y in place of Sm, and only the DFT relaxation tells the two apart. There Sm is trivalent, with its 4f electrons held in the core, so their levels are left out of the gap.", "check_against_measurements": "This method missed its check: for six elements, differences between mean shifts were 0.32 V off, where 0.25 was allowed and predicting no change gives 0.44. That supports a large change's direction, and not its size. The other quantities are unchecked. Measured with Sc alone, in other stacks: −0.05 V for a whole film of its oxide, with fixed charge taken out (Adachi et al., ECS Transactions 11(4), 157, 2007). No measured shift was compared for Sm.", "limits": "There is no silicon channel, gate metal or fixed charge, and the layer was put at the interface by hand. The potentials have no explicit long-range electrostatics. PET-MAD's energies favour large dipoles more than r²SCAN's do, so it probably exaggerates differences between layers. The slab's free faces can set its gap. The melt's height is fixed by an assumed volume for each oxide, which the added thickness mostly repeats.", "note": "This is one small glass. Its step scatters from glass to glass by 0.6 to 1.2 V, depending on the layer, so only the mean of many is a prediction. A state's shares are as our DFT code divides it among the atoms, and another division would give other shares.", "caution": "Some of these results are doubtful; see the notes after them.", "zero_of_the_shifts": "The blank only adds HfO₂ to HfO₂, which should shift nothing, yet its vacuum step lies 0.26 ± 0.05 V from that of the stack with no layer, for an unknown cause. So the zero of these shifts is unsure by about that much, and those from the blank were mostly more negative than the measured ones. This layer's mean shift is negative from the blank and positive from the stack with no layer, so the calculation doesn't show which way it moves a threshold.", "threshold_shift_of_all_cells_V": {"mean": -0.193, "standard_error": 0.064, "cells": 128, "mean_from_the_stack_with_no_layer": 0.072}, "r2SCAN": {"vacuum_step_hafnia_less_silica_eV": -1.166, "slab_gap_eV": 4.284, "highest_filled_state_shares": {"O": 0.95, "Si": 0.01, "Hf": 0.03, "Sm": 0.01, "Sc": 0.01}, "lowest_empty_state_shares": {"O": 0.39, "Si": 0.0, "Hf": 0.6, "Sm": 0.0, "Sc": 0.01}, "threshold_shift_V": -0.536, "largest_force_left_eV_per_angstrom": 0.105, "dopants": {"Sc": {"effective_coordination_number": 4.83, "oxygen_bond_angstrom": 2.07, "share_of_its_oxygens_on_Si": 0.36, "share_of_its_oxygens_on_Hf": 0.59}, "Sm": {"effective_coordination_number": 5.66, "oxygen_bond_angstrom": 2.293, "share_of_its_oxygens_on_Si": 0.25, "share_of_its_oxygens_on_Hf": 0.83}}, "Si_O_Si_bridges": 42, "oxygens_on_one_Si": 12, "O_O_bonds": 0}, "structure_from_the_learned_potentials": {"cell_angstrom": [10.5, 10.5, 29.0], "elements": "O O O O O Si Si Si Si O Si Si O O O O O O O O Si Si O O Si Si O O O O Si O O Si Si O O Si O O Si Si Si Si O Si O O O O O O Si Si O O O Si O O O O O Si O O O O O Si O O Hf O Hf Hf Hf Hf O O O O O O O O O O O Hf O O O O O O O O O O O O O O Hf Hf Hf O O O O O Hf Hf Hf O O O O O Hf Hf Hf Hf Hf Hf O Hf O Hf Hf O O O O O Hf Hf O O Hf O O O Sm O Sc Sc O O O Sc O O Sm O O Sc O O Sc Sc O O", "tags": "01101001111001001110010101100011110000111111101110000111000000000011100122111121112121122122212112121221121221212121121212212222112211112122211211111111111111111111", "positions_angstrom": [[1.5, 6.109, 8.77], [7.914, 9.947, 12.114], [10.482, 9.644, 11.898], [9.453, 1.032, 5.443], [10.256, 7.15, 12.904], [4.208, 8.184, 6.448], [9.647, 2.476, 6.238], [9.536, 3.058, 11.618], [0.387, 8.083, 11.782], [3.822, 9.271, 10.701], [8.266, 4.57, 9.548], [3.072, 6.487, 8.636], [7.533, 4.379, 8.139], [9.411, 1.565, 12.172], [8.498, 3.562, 5.824], [2.8, 2.696, 7.762], [2.141, 1.511, 10.018], [1.972, 1.321, 12.648], [7.454, 6.247, 13.307], [9.347, 2.106, 7.801], [7.524, 4.675, 6.552], [10.228, 2.992, 15.23], [7.769, 8.031, 7.881], [0.626, 3.292, 11.406], [6.704, 9.218, 7.911], [0.024, 6.627, 9.054], [8.878, 2.493, 14.529], [3.265, 4.152, 5.677], [8.193, 6.123, 6.168], [9.105, 8.671, 5.641], [2.005, 2.366, 11.415], [4.03, 8.767, 17.414], [9.187, 0.362, 9.918], [6.482, 10.467, 12.706], [9.963, 10.041, 5.954], [0.976, 9.902, 5.435], [5.645, 8.907, 6.726], [2.952, 1.328, 8.626], [5.639, 0.496, 11.361], [3.255, 3.38, 11.479], [7.368, 5.065, 12.211], [3.491, 7.834, 11.326], [9.25, 0.105, 11.512], [2.136, 1.101, 14.284], [9.657, 5.319, 9.332], [2.338, 2.895, 6.205], [8.818, 4.272, 12.513], [3.597, 6.604, 10.187], [7.372, 5.425, 10.614], [3.351, 7.867, 7.801], [0.69, 3.065, 6.073], [9.98, 10.101, 7.576], [4.397, 5.188, 6.316], [4.982, 10.237, 10.086], [5.967, 9.186, 9.352], [3.539, 1.714, 14.724], [5.934, 4.643, 6.112], [2.359, 10.478, 6.05], [3.961, 5.355, 7.884], [3.424, 9.337, 5.628], [2.252, 0.192, 7.682], [2.692, 1.472, 5.455], [4.458, 0.77, 8.89], [8.807, 7.499, 6.774], [10.143, 7.243, 7.638], [4.354, 6.725, 5.701], [10.433, 7.653, 10.273], [8.638, 3.16, 10.255], [6.641, 1.224, 13.722], [9.003, 0.622, 8.358], [7.481, 0.161, 7.928], [1.995, 7.911, 11.881], [3.964, 5.145, 23.137], [5.114, 3.394, 23.561], [8.025, 8.777, 19.518], [5.485, 3.41, 17.855], [0.24, 6.935, 17.393], [0.184, 10.397, 18.016], [10.364, 3.404, 23.565], [1.252, 1.681, 18.071], [4.028, 3.577, 19.411], [1.55, 3.481, 19.921], [2.672, 3.402, 23.512], [9.289, 0.121, 19.428], [5.434, 5.146, 21.748], [9.25, 3.274, 19.552], [9.659, 5.487, 18.369], [5.433, 8.647, 21.745], [10.36, 10.403, 23.56], [7.675, 1.479, 15.788], [7.918, 10.401, 23.511], [7.96, 8.651, 21.554], [5.435, 1.649, 21.742], [6.707, 3.378, 19.852], [2.669, 10.399, 23.508], [7.025, 1.752, 17.817], [6.659, 7.338, 15.773], [2.713, 1.654, 21.553], [9.714, 2.924, 16.797], [2.711, 8.653, 21.548], [1.644, 5.095, 17.652], [5.111, 10.398, 23.558], [5.109, 6.896, 23.56], [6.178, 2.982, 15.88], [2.863, 5.384, 15.646], [1.299, 10.404, 22.035], [2.92, 1.671, 19.344], [7.962, 5.15, 21.556], [10.36, 6.9, 23.561], [4.098, 6.864, 19.144], [7.917, 6.904, 23.511], [6.761, 8.519, 18.023], [6.553, 3.398, 22.036], [8.024, 1.681, 19.529], [1.302, 3.404, 22.037], [3.943, 10.373, 19.56], [7.314, 6.905, 19.986], [7.964, 1.653, 21.554], [6.78, 10.43, 19.902], [7.921, 3.401, 23.512], [2.921, 5.276, 19.389], [3.962, 8.647, 23.134], [9.212, 8.65, 23.139], [7.947, 5.075, 19.402], [6.548, 6.897, 22.036], [9.215, 5.15, 23.14], [2.668, 6.902, 23.504], [3.967, 1.647, 23.136], [1.558, 6.928, 19.809], [0.282, 3.624, 18.322], [6.55, 10.399, 22.035], [0.183, 8.653, 21.749], [4.234, 1.747, 17.774], [6.604, 5.199, 17.957], [1.455, 10.259, 19.831], [4.088, 7.008, 15.394], [9.216, 1.653, 23.14], [2.859, 8.662, 19.306], [0.185, 1.656, 21.749], [2.713, 5.148, 21.551], [1.298, 6.902, 22.032], [9.485, 8.383, 18.189], [1.569, 6.921, 15.788], [0.183, 5.152, 21.747], [5.13, 2.804, 14.041], [1.457, 8.774, 17.618], [5.382, 6.906, 17.296], [2.73, 8.594, 15.859], [0.949, 1.966, 14.997], [6.731, 10.24, 15.987], [4.399, 7.069, 12.426], [9.475, 6.023, 14.21], [2.07, 10.052, 14.763], [9.434, 7.145, 15.88], [5.458, 10.407, 17.889], [4.208, 4.91, 17.041], [5.795, 9.2, 13.392], [4.08, 5.031, 12.042], [9.265, 0.101, 16.57], [0.222, 4.522, 14.901], [8.016, 8.707, 16.389], [5.757, 7.397, 14.039], [5.946, 4.294, 12.433], [3.598, 4.656, 13.95]]}, "structure_after_r2SCAN": {"cell_angstrom": [10.5, 10.5, 29.0], "elements": "O O O O O Si Si Si Si O Si Si O O O O O O O O Si Si O O Si Si O O O O Si O O Si Si O O Si O O Si Si Si Si O Si O O O O O O Si Si O O O Si O O O O O Si O O O O O Si O O Hf O Hf Hf Hf Hf O O O O O O O O O O O Hf O O O O O O O O O O O O O O Hf Hf Hf O O O O O Hf Hf Hf O O O O O Hf Hf Hf Hf Hf Hf O Hf O Hf Hf O O O O O Hf Hf O O Hf O O O Sm O Sc Sc O O O Sc O O Sm O O Sc O O Sc Sc O O", "tags": "01101001111001001110010101100011110000111111101110000111000000000011100122111121112121122122212112121221121221212121121212212222112211112122211211111111111111111111", "positions_angstrom": [[1.5, 6.109, 8.77], [7.943, 9.963, 12.115], [10.526, 9.694, 11.868], [9.453, 1.032, 5.443], [10.239, 7.216, 12.859], [4.208, 8.184, 6.448], [9.647, 2.476, 6.238], [9.497, 3.1, 11.612], [0.405, 8.131, 11.749], [3.83, 9.344, 10.712], [8.257, 4.6, 9.546], [3.072, 6.487, 8.636], [7.533, 4.379, 8.139], [9.421, 1.591, 12.132], [8.498, 3.562, 5.824], [2.8, 2.696, 7.762], [2.137, 1.55, 10.014], [1.986, 1.449, 12.638], [7.45, 6.356, 13.251], [9.347, 2.106, 7.801], [7.524, 4.675, 6.552], [10.388, 3.224, 15.159], [7.769, 8.031, 7.881], [0.586, 3.356, 11.377], [6.704, 9.218, 7.911], [0.027, 6.633, 9.053], [9.116, 2.626, 14.395], [3.265, 4.152, 5.677], [8.193, 6.123, 6.168], [9.105, 8.671, 5.641], [1.977, 2.457, 11.375], [4.088, 8.974, 17.279], [9.191, 0.362, 9.908], [6.535, 10.598, 12.656], [9.963, 10.041, 5.954], [0.976, 9.902, 5.435], [5.645, 8.907, 6.726], [2.952, 1.328, 8.626], [5.709, 0.583, 11.287], [3.218, 3.484, 11.433], [7.346, 5.155, 12.173], [3.502, 7.898, 11.304], [9.273, 0.129, 11.498], [2.132, 1.166, 14.256], [9.661, 5.328, 9.338], [2.338, 2.895, 6.205], [8.763, 4.326, 12.476], [3.596, 6.657, 10.178], [7.369, 5.504, 10.575], [3.351, 7.867, 7.801], [0.69, 3.065, 6.073], [9.98, 10.101, 7.576], [4.397, 5.188, 6.316], [5.012, 10.268, 10.075], [5.965, 9.18, 9.352], [3.661, 1.374, 14.7], [5.934, 4.643, 6.112], [2.359, 10.478, 6.05], [3.961, 5.355, 7.884], [3.424, 9.337, 5.628], [2.252, 0.192, 7.682], [2.692, 1.472, 5.455], [4.458, 0.77, 8.89], [8.807, 7.499, 6.774], [10.143, 7.243, 7.638], [4.354, 6.725, 5.701], [10.456, 7.686, 10.249], [8.597, 3.182, 10.248], [6.78, 1.414, 13.571], [9.003, 0.622, 8.358], [7.481, 0.161, 7.928], [2.01, 7.936, 11.878], [4.006, 5.456, 23.003], [5.156, 3.705, 23.428], [8.07, 9.092, 19.39], [5.577, 3.716, 17.75], [0.34, 7.225, 17.362], [0.263, 10.675, 17.938], [10.406, 3.715, 23.432], [1.305, 1.979, 17.979], [4.112, 3.873, 19.347], [1.612, 3.797, 19.794], [2.714, 3.713, 23.379], [9.33, 0.43, 19.308], [5.477, 5.456, 21.614], [9.3, 3.569, 19.442], [9.722, 5.773, 18.276], [5.476, 8.958, 21.612], [10.403, 10.714, 23.427], [7.834, 1.74, 15.668], [7.961, 10.712, 23.378], [8.003, 8.962, 21.42], [5.477, 1.96, 21.609], [6.756, 3.685, 19.706], [2.712, 10.71, 23.375], [7.11, 2.059, 17.674], [6.739, 7.6, 15.663], [2.756, 1.965, 21.42], [9.767, 3.166, 16.692], [2.754, 8.964, 21.415], [1.705, 5.351, 17.542], [5.154, 10.709, 23.424], [5.151, 7.207, 23.427], [6.252, 3.238, 15.746], [2.904, 5.643, 15.601], [1.342, 10.715, 21.902], [2.975, 2.005, 19.22], [8.005, 5.461, 21.422], [10.402, 7.211, 23.428], [4.162, 7.175, 19.104], [7.96, 7.215, 23.378], [6.85, 8.808, 17.875], [6.595, 3.709, 21.902], [8.075, 1.977, 19.404], [1.345, 3.715, 21.904], [3.953, 10.694, 19.39], [7.348, 7.213, 19.849], [8.006, 1.964, 21.421], [6.816, 10.741, 19.76], [7.964, 3.712, 23.379], [3.008, 5.559, 19.26], [4.004, 8.958, 23.0], [9.254, 8.962, 23.006], [8.002, 5.387, 19.279], [6.591, 7.208, 21.903], [9.258, 5.461, 23.006], [2.71, 7.214, 23.371], [4.01, 1.958, 23.003], [1.58, 7.225, 19.621], [0.324, 3.911, 18.222], [6.593, 10.71, 21.902], [0.226, 8.964, 21.616], [4.255, 2.131, 17.628], [6.697, 5.5, 17.803], [1.476, 10.541, 19.728], [4.142, 7.229, 15.268], [9.258, 1.964, 23.007], [2.92, 8.947, 19.183], [0.228, 1.967, 21.616], [2.755, 5.458, 21.418], [1.34, 7.212, 21.899], [9.576, 8.684, 18.115], [1.634, 7.19, 15.741], [0.226, 5.463, 21.614], [5.064, 2.83, 13.974], [1.545, 9.08, 17.514], [5.452, 7.2, 17.178], [2.755, 8.85, 15.735], [1.22, 2.322, 14.995], [6.885, 10.509, 15.8], [4.438, 7.156, 12.386], [9.421, 6.204, 14.226], [1.729, 10.174, 14.711], [9.512, 7.395, 15.838], [5.495, 10.718, 17.664], [4.25, 5.227, 17.028], [5.739, 9.409, 13.365], [4.04, 5.128, 12.034], [9.35, 0.385, 16.482], [0.276, 4.783, 14.856], [8.134, 8.969, 16.269], [5.795, 7.577, 13.955], [5.904, 4.426, 12.384], [3.55, 4.75, 13.95]]}, "notes_on_the_results": {"known_limit": "Where our DFT code holds a lanthanide's 4f shell in the core, it uses pslibrary's PAW files with an added f projector. That projector was set by agreement with VASP, so a repeat in VASP isn't wholly independent. "}, "run_times": ["melt and quench of 2 cells with the learned potential PET-MAD, 64 runs (164 atoms): 2,531 to 5,647 s each on 4 vCPUs (AMD EPYC, Intel Xeon).", "r²SCAN relaxation in our DFT code, 128 runs (164 atoms): 131 to 772 s each on 16 vCPUs (AMD EPYC, Intel Xeon).", "HSE06 single point in our DFT code, 4 runs (164 atoms): 539 to 1,003 s each on 16 vCPUs (AMD EPYC, Intel Xeon)."]}